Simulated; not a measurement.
{"formula": "Hf2IrZn", "space_group": "P4/mmm", "property": "Mössbauer parameters", "of": {"nucleus": "193Ir"}, "method": {"name": "r²SCAN", "program": "dft", "known_error": "These runs use's own PAW data, which differ from the ground state's."}, "notes": ["Spin–orbit coupling is left out, which can move the gradients at and beside Hf and Ir. In our tests it moved some heavy elements' by next to nothing, and Bi's in Bi₂Se₃ by over half."], "structure": {"cell": {"a": 3.307, "c": 6.416}, "sites": [["Hf", "2g", 0, 0, 0.2454], ["Ir", "1c", 0.5, 0.5, 0], ["Zn", "1d", 0.5, 0.5, 0.5]], "relaxed_in": "r²SCAN", "starting_structure": "a calculated one from the Alexandria database"}, "values": {"sites": {"Ir": {"isomer_shift_mm_per_s": 1.58, "quadrupole_splitting_mm_per_s": -2.51, "Vzz_1e21_V_per_m2": -16.3, "asymmetry": 0, "Vzz_axis": "along c"}}}, "ground_state": {"method": "r²SCAN", "program": "dft", "energy_above_hull_meV_per_atom": 87, "magnetic_order": "none"}, "notes_on_the_results": {"notes": ["The parameters are for atoms at rest. Velocities are for the γ ray of 73 keV. The splitting has the sign of eQVzz, for the ground level's tabulated quadrupole moment Q of +751 mb (Stone, IAEA, INDC(NDS)-0833, 2021).", "By Löwdin's projections in the DFT code, Ir's d orbitals hold 8.01 electrons, and dxy + dx²−y² − (dxz + dyz)/2 − dz² is +0.01, with z along the axis of Vzz. These counts move charge from anions to cations, so they compare only between sites with like neighbours, and to about 0.03 electron. A positive imbalance makes Vzz more positive, but uneven p orbitals, which aren't counted, often outweigh it.", "The isomer shift is against Ir metal, from the density at the nucleus by a straight line that is fitted to the measured shifts of 7 sites. So few sites make the known error itself unsure, and five of them are complex ions, which we calculated in salts of our own choice.", "The remaining notes are on the crystal's structure and ground state.", "The crystal lies 87 meV per atom above another structure of this formula, one built by analogy with a form of Zr₂IrZn, in space group P2_1/m."]}, "run_times": {"this_property": ["r²SCAN single point with electric field gradients (4 atoms, 13,824 k-points): 2.1 min on 4 vCPUs (Intel Xeon).", "r²SCAN single point with electric field gradients on a coarser k-mesh as a check (4 atoms, 5,776 k-points): 53 s on 4 vCPUs (Intel Xeon).", "r²SCAN single point (4 atoms, 2,800 k-points): 45 s on 4 vCPUs (Intel Xeon).", "Together these used 15 vCPU-minutes."]}}